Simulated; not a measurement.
{"formula": "MnPd6Cu5", "space_group": "Cmmm", "property": "electric field gradients and quadrupole couplings", "method": {"name": "r²SCAN", "program": "our DFT code", "known_error": "In our tests on 74 crystals, none a known magnet or with a U, 83 quadrupole couplings lay typically 10% from the measured ones, but small ones can be far off, and in four salts with nearly degenerate d orbitals Fe's Mössbauer splittings were mostly 1.6 to 3 times too large."}, "notes": ["The gradients are for atoms at rest. Vzz is the tensor's principal value of largest size. A coupling is the size of eQVzz/h, for the isotope's tabulated quadrupole moment Q (Stone, IAEA, INDC(NDS)-0833, 2021). A site's number counts its element's sites in the structure's order.", "The gradients are those of the magnetic state, whose order, uneven filling of the orbitals or slight distortion can give a site a gradient or an asymmetry that the structure's symmetry forbids. Where it makes a site's atoms differ, the largest is given. An NQR line leaves out the hyperfine field of that order, which would split it.", "The remaining notes are on the crystal's structure and ground state.", "r²SCAN can give a metal moments that are too large, or that the real one lacks, and can choose the wrong order."], "caution": "Some of these results are doubtful; see the notes after them.", "structure": {"cell": {"a": 4.237, "b": 12.702, "c": 6.01}, "sites": [["Mn", "2a", 0, 0, 0], ["Pd", "4l", 0, 0.5, 0.2538], ["Pd", "8n", 0, 0.1685, 0.2524], ["Cu", "2d", 0, 0, 0.5], ["Cu", "4i", 0, 0.3334, 0], ["Cu", "4j", 0, 0.3347, 0.5]], "relaxed_in": "r²SCAN", "starting_structure": "a calculated one from the Open Quantum Materials Database"}, "values": {"sites": {"Mn": {"Vzz_1e21_V_per_m2": 0.14, "asymmetry": 0.24, "isotope": "55Mn", "quadrupole_coupling_size_MHz": 1.12, "highest_NQR_line_MHz": 0.332}, "Pd1": {"Vzz_1e21_V_per_m2": -1.85, "asymmetry": 0.72, "isotope": "105Pd", "quadrupole_coupling_size_MHz": 29.6, "highest_NQR_line_MHz": 8.2}, "Pd2": {"Vzz_1e21_V_per_m2": 1.68, "asymmetry": 0.13, "isotope": "105Pd", "quadrupole_coupling_size_MHz": 26.9, "highest_NQR_line_MHz": 8.04}, "Cu1": {"Vzz_1e21_V_per_m2": 0.61, "asymmetry": 0.19, "Vzz_axis": "along c", "isotope": "63Cu", "quadrupole_coupling_size_MHz": 3.25, "highest_NQR_line_MHz": 1.63}, "Cu2": {"Vzz_1e21_V_per_m2": -0.3, "asymmetry": 0.4, "Vzz_axis": "along c", "isotope": "63Cu", "quadrupole_coupling_size_MHz": 1.58, "highest_NQR_line_MHz": 0.81}, "Cu3": {"Vzz_1e21_V_per_m2": -0.06, "asymmetry": 0.22, "Vzz_axis": "along c", "isotope": "63Cu", "quadrupole_coupling_size_MHz": 0.342, "highest_NQR_line_MHz": 0.172}}}, "ground_state": {"method": "r²SCAN", "program": "our DFT code", "energy_above_hull_meV_per_atom": 0, "magnetic_order": "antiferromagnetic"}, "notes_on_the_results": {"notes": ["At Cu1, a coarser mesh of k-points changes the gradient by 7%.", "At Cu2, a coarser mesh of k-points changes the gradient by 10%.", "At Cu3, a coarser mesh of k-points changes the gradient by 23%.", "By Löwdin's projections, Cu1's d orbitals hold 9.79 electrons, and dxy + dx²−y² − (dxz + dyz)/2 − dz² is +0.01, with z along the axis of Vzz; Cu2's d orbitals hold 9.77 electrons, and dxy + dx²−y² − (dxz + dyz)/2 − dz² is −0.01, with z along the axis of Vzz; Cu3's d orbitals hold 9.78 electrons, and dxy + dx²−y² − (dxz + dyz)/2 − dz² is 0.00, with z along the axis of Vzz. These counts move charge from anions to cations, so they compare only between sites with like neighbours, and to about 0.03 electron. A positive imbalance makes Vzz more positive, but uneven p orbitals, which aren't counted, often outweigh it.", "The gradient at Pd1 and Pd2 is what is left of large parts that cancel. In our repeats of gradients over 0.3 × 10²¹ V/m² that passed our other checks, our DFT code's and VASP's sizes differed by over a quarter at 3 of 36 sites of Pd and 12 of 55 of Pt.", "At Mn, Pd1 and Pd2, a coarser mesh of k-points may change the gradient by up to a quarter, or by 0.04 × 10²¹ V/m² where it is small."]}, "run_times": {"this_property": ["Our DFT code, r²SCAN single point with electric field gradients, 2 runs (24 atoms, spin-polarised): 56 s (288 k-points) and 91 s (576 k-points) on 16 vCPUs (AMD EPYC).", "Our DFT code, r²SCAN single point (24 atoms, 288 k-points, spin-polarised): 85 s on 16 vCPUs (AMD EPYC).", "Together these used 62 vCPU-minutes."]}}